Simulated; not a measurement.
{"formula": "Ba4Ca5", "space_group": "I4/mmm", "property": "magnetic ground state among collinear orders", "method": {"name": "r²SCAN", "program": "dft", "known_error": "On metals with no moment on V to Ni or in an f shell in our tests, it told rightly whether a magnet has a net moment or is an antiferromagnet in 4 of 7, gave moments to 7 of 18 that have no magnetic order, and made weak magnets' moments several times too large. Its competing phases and elements may have used any of our builds. Put on one zero, their energies agreed within 0.13 meV per atom in nine of ten, but about one magnetic run in fifty ended in another state."}, "notes": ["The moments are spins alone, and a site's is that within a sphere whose radius is about 0.4 of its atom's shortest bond.", "A label such as Ca1 counts that element's sites, in the structure's order."], "caution": "Some of these results are doubtful; see the notes after them.", "structure": {"cell": {"a": 12.537, "c": 6.153}, "sites": [["Ba", "8i", 0.3213, 0, 0], ["Ca", "2a", 0, 0, 0], ["Ca", "8h", 0.3426, 0.3426, 0]], "relaxed_in": "r²SCAN", "starting_structure": "a calculated one from the Alexandria database"}, "values": {"magnetic_order": "antiferromagnetic", "kind_of_order_is_decided_in_this_method": true, "net_moment_μB_per_formula_unit": 0.0}, "ground_state": {"method": "r²SCAN", "program": "dft", "energy_above_hull_meV_per_atom": 36}, "notes_on_the_results": {"notes": ["By their coarse meshes of k-points, the list's energies can be several meV off.", "Spins are parallel out to 4.48 Å, and opposed in all of the Ba–Ba pairs at 6.15 Å and in all of the Ca1–Ca1 pairs at 6.15 Å. The spins form alternating (101) layers, 5.5 Å apart. Only some starts reach its moments, and DFT often gives such a metal moments that the real one lacks, so this one's may not be real.", "This is the lowest state found from seven collinear starts. The list's distances and energies, per magnetic atom, are from rougher runs with fewer k-points, on the structure relaxed from parallel spins. With the two compared states relaxed and with the full k-points, this state lies 28 meV per magnetic atom below parallel spins. The atoms that count as magnetic here are half of the Ba and 1/5 of the Ca.", "In its magnetic order, a distortion strains the crystal by up to 0.3% and shifts atoms by up to 0.01 Å, which is averaged out in the structure that is given."]}}